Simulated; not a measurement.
{"film": "amorphous In–Zn oxide (In:Zn = 2:1)", "defect": "one added H", "method": "Plane-wave PAW DFT in VASP 6.6.1, with the potentials In_d, Ga_d_GW, Zn, O and H, at 450 eV, in a periodic amorphous cell of about 72 metal atoms, made self-consistent at the one k-point (¼, ¼, ¼). Each run begins with a rough one in PBEsol, which in a charged cell gives a BRMIX warning, as it starts from neutral atoms. Every run is a single point at a structure that r²SCAN relaxed in our DFT code, in a cell that a learned potential had quenched. A defect's structure is a minimum from a search about one site. It needn't be the lowest there, nor its charge the stable one. The cell has one defect for about 100 O, and a uniform background cancels any charge. Its O are matched to the perfect film's by the least movement, which also names any vacant site, and a distance from the defect is from the nearest of that site and its H. r²SCAN and LAK are meta-GGAs, and HSE06 is a screened hybrid. A quadrupole coupling, as NMR sees it, is C_Q = eQV_zz/h, where V_zz is the largest principal value in size of the electric field gradient at the nucleus, with the atoms at rest and no spin. η is that tensor's asymmetry, from 0 to 1, and near 1 the sign of C_Q means little. Q is 2.85783 for ²H, −25.58 for ¹⁷O, 772 for ¹¹⁵In, 107 for ⁷¹Ga and 122 for ⁶⁷Zn, in mb (Pyykkö, Mol. Phys. 116, 1328, 2018), the last good to 8%. The cores are frozen, so their polarisation is left out. The atoms described are any H, any hydroxyl's O, the nearest metal to any H on metal and, where electrons are trapped, the nearby metal or pair of metals whose spheres gain most s electrons in r²SCAN. Beside an H, those must also match the metals that hold the electrons in our DFT code. If that leaves no O or no metal, the most changed one is added, which is that within 4 Å whose 1s level the defect moves most, up or down. In, Ga and Zn count as bonded to O within 2.65, 2.35 and 2.5 Å, and to H within 2.45, 2.2 and 2.25, and H to O within 1.3.", "film's_making": "The film is modelled by 8 cubic, periodic and stoichiometric cells of 168 atoms, with no surface and no hydrogen of their own. A learned potential cooled each from a melt, at 30 K/ps from 1,900 to 700 K, at no pressure. Most compositions were cooled more slowly, but those like this one then tend to crystallise. r²SCAN relaxed the cells to zero pressure, though a cube keeps a shear stress of about 1 GPa, and aged them: it put a vacancy (neutral, and +2) or a proton at each O, or a hydride beside each metal atom, relaxed, undid that and relaxed again, and kept any form that was over 0.04 eV lower with no O–O or metal–metal bond. A wider search can still find lower ones. A sputtered or ALD film isn't made so, and its structure may differ.", "known_errors": "Against PySCF's r²SCAN with all electrons in 11 small molecules, the gradients at In, Ga and Zn were on average 10 to 12% too small with the usual potentials, and 2 to 4% with semicore ones, which free the next s and p shells. With either they were about 4% too small at O, and 3% too large at H. In four cells of amorphous InGaZnO₄, semicore potentials raised In's by 10%, Ga's by 9% and Zn's by 4%. No value here is corrected for that. In five defects' cells with the usual potentials, a cutoff of 600 eV or four k-points moved an element's in r²SCAN by under 1% on average. No larger cell was tried, and no second code has repeated a film.", "lab_check": "Against seven measured couplings of Zn, Ga and O in crystalline oxides and hydroxides, r²SCAN's median miss was 20%, which misses our bar of 15%, LAK's 20% and HSE06's 18%. r²SCAN's were 20 to 26% too small at three Ga, 43% at the one Zn, and up to 17% too large at three O. With semicore potentials, which we tried afterwards, its median miss was 18%. We found none at In or H, or in a film.", "series": "Quadrupole couplings: added H atoms in amorphous In–Zn oxide (In:Zn = 2:1)", "cell": {"name": "cell 7, site 121", "atoms_with_no_defect": "In48 Zn24 O96", "side_Å": 13.01, "film's_density_g/cm³": 6.48}, "charge": "−1", "hydrogen_is": "a hydroxyl", "atoms_within_4_Å_of_the_defect_or_described_below,_by_their_numbers_in_this_cell,_xyz_in_Å": "H 168: 0.00 0.00 0.00; O 128: 0.44 0.81 -0.31; O 143: -0.87 -1.77 0.39; O 156: 1.07 -0.22 2.14; Zn 54: 1.75 1.46 1.01; O 109: -1.96 0.16 -1.70; Zn 56: -0.60 1.50 -2.11; In 24: 2.21 0.10 -1.55; In 47: -2.83 -0.99 -0.13; In 32: -0.32 -1.85 2.35; O 150: 0.51 0.19 -3.02; Zn 50: -1.01 -1.17 -2.93; O 148: -2.91 0.01 1.82; Zn 68: -0.03 0.91 3.37; O 113: 2.70 2.11 -0.73; O 121: -0.66 3.27 -1.42; In 41: -0.85 -3.49 -0.88; Zn 52: 2.36 -2.46 -1.63; O 153: 1.35 3.47 1.41", "about_this_form": ["This form is a minimum in r²SCAN, but not in HSE06. Relaxing it in HSE06 in our DFT code led to another structure, with a move of 0.7 Å. All values here, HSE06's included, are at r²SCAN's structure.", "In r²SCAN this form's highest filled level lies over the conduction edge or within 0.3 eV of it, so in a larger cell the band may take its electrons.", "Its H is bonded as at charge +1, and metals nearby trap the two further electrons. Except in Ga-rich films with no In, such forms nearly always lie over their site's form at +1 in HSE06, even with the Fermi level at the conduction edge.", "The film doesn't go back once this defect is undone, so its changes include a lasting rearrangement."], "nuclei": [{"nucleus": "²H of atom 168", "is": "a hydroxyl's H", "neighbours_(and_how_many_O_each_metal_has)": "nearest O at 0.976 and 2.01 Å; its O has Zn at 1.98 Å (5 O), Zn at 2.19 Å (5 O), In at 2.28 Å (4 O)", "C_Q_MHz": {"r²SCAN": 0.26, "LAK": 0.259, "HSE06": 0.261}, "η": {"r²SCAN": 0.01, "LAK": 0.02, "HSE06": 0.01}}, {"nucleus": "¹⁷O of atom 128", "is": "a hydroxyl's O", "neighbours_(and_how_many_O_each_metal_has)": "Zn at 1.98 Å (5 O), Zn at 2.19 Å (5 O), In at 2.28 Å (4 O); H at 0.976 Å", "from_the_defect_Å": 0.98, "in_the_perfect_film": "Zn at 2.01 Å (4 O), Zn at 2.02 Å (5 O), In at 2.12 Å (5 O), In at 2.38 Å (6 O)", "moved_from_there_Å": 2.77, "in_the_perfect_film_in_r²SCAN": {"C_Q_MHz": 3.16, "η": 0.09}, "C_Q_MHz": {"r²SCAN": -5.71, "LAK": -5.98, "HSE06": -5.81}, "η": {"r²SCAN": 0.23, "LAK": 0.17, "HSE06": 0.25}}, {"nucleus": "¹¹⁵In of atom 24", "is": "a metal with a share of the trapped electrons", "neighbours": "O at 2.20, 2.23, 2.25 and 2.28 Å; nearest metal Zn at 2.56 Å", "from_the_defect_Å": 2.7, "in_the_perfect_film": "O at 2.07, 2.11, 2.12, 2.12 and 2.50 Å; nearest metal Zn at 2.81 Å", "moved_from_there_Å": 1.94, "s_electrons_gained_in_r²SCAN": 0.15, "in_the_perfect_film_in_r²SCAN": {"C_Q_MHz": 196, "η": 0.14}, "C_Q_MHz": {"r²SCAN": -315, "LAK": -329, "HSE06": -338}, "η": {"r²SCAN": 0.33, "LAK": 0.3, "HSE06": 0.3}}, {"nucleus": "⁶⁷Zn of atom 52", "is": "a metal with a share of the trapped electrons", "neighbours": "O at 1.90, 2.07 and 2.13 Å; nearest metal In at 2.56 Å", "from_the_defect_Å": 3.78, "in_the_perfect_film": "O at 1.99, 2.02, 2.13, 2.14 and 2.20 Å; nearest metal In at 2.81 Å", "moved_from_there_Å": 1.04, "s_electrons_gained_in_r²SCAN": 0.1, "in_the_perfect_film_in_r²SCAN": {"C_Q_MHz": -21.0, "η": 0.83}, "C_Q_MHz": {"r²SCAN": -19.5, "LAK": -20.3, "HSE06": -21.0}, "η": {"r²SCAN": 0.98, "LAK": 0.98, "HSE06": 0.96}}], "other_atoms_within_4_Å": {"columns": "the atom (and its neighbours), its distance from the defect in Å, C_Q in MHz in the perfect film in r²SCAN, the same here in r²SCAN, LAK and HSE06, and η here in r²SCAN", "rows": ["O 143 (In3) 2.01 4.17 3.69 3.41 3.91 0.83", "O 156 (In2Zn2) 2.40 2.38 2.83 2.71 2.94 0.17", "Zn 54 (5 O, was 4 O) 2.50 32.9 21.9 22.4 22.0 0.85", "O 109 (In2Zn2) 2.60 -1.57 -1.74 -1.60 -1.90 0.62", "Zn 56 (5 O, was 4 O) 2.66 -24.9 -24.7 -25.0 -25.9 0.36", "In 47 (6 O) 3.00 -141 148 148 158 0.87", "In 32 (5 O) 3.01 -212 165 164 176 0.99", "O 150 (In2Zn2, was InZn3) 3.07 3.74 -1.98 -1.85 -2.17 0.69", "Zn 50 (4 O, was 5 O) 3.31 -21.7 -24.5 -24.8 -25.4 0.55", "O 148 (InZn2) 3.43 -2.05 -1.85 -1.68 -2.05 0.24", "Zn 68 (4 O) 3.49 -21.6 -23.1 -23.4 -24.4 0.79", "O 113 (In2Zn2, was InZn2) 3.51 6.28 4.01 3.84 4.16 0.79", "O 121 (In2Zn) 3.63 5.30 4.86 4.49 5.10 0.76", "In 41 (6 O) 3.70 -160 -131 -130 -139 0.99", "O 153 (In4Zn, was In4) 3.98 -1.98 1.58 1.43 1.70 0.51"]}, "run_times": ["r²SCAN ground state, with core levels and field gradients, in VASP, 2 runs (168 to 169 atoms): 639 to 723 s each on 16 vCPUs (AMD EPYC, Intel Xeon).", "LAK ground state, with core levels and field gradients, in VASP (169 atoms): 657 s on 16 vCPUs (AMD EPYC).", "HSE06 ground state, with core levels and field gradients, in VASP (169 atoms): 3,341 s on 16 vCPUs (AMD EPYC)."]}